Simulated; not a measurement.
{"formula": "Ti4TaIr", "space_group": "C2/m", "property": "plasma frequency and Fermi velocity", "method": {"name": "r²SCAN", "program": "The DFT code and BoltzTraP2 26.3.1", "known_error": "In our tests on 28 metals, its plasma frequencies missed the measured ones by 13% in the median and were mostly too high, most of all in the magnets Fe and FeSn, at 1.7 and 2.6 times the measured."}, "notes": ["BoltzTraP2 interpolated the bands from 782 irreducible k-points. The sums over the Fermi surface are at 300 K, without spin–orbit coupling. The plasma frequency is Drude's, unscreened. All electrons are taken to have one mean free path λ, which isn't calculated. Correlations that make electrons heavier are left out.", "These are the figures of the magnetic order that is given, and can change much with that order."], "caution": "The crystal's structure or ground state is in some doubt; see the notes after the results.", "structure": {"cell": {"a": 9.606, "b": 4.455, "c": 5.565, "beta": 124.82}, "sites": [["Ti", "4i", 0.3185, 0, 0.6685], ["Ti", "4i", 0.3415, 0, 0.1831], ["Ta", "2a", 0, 0, 0], ["Ir", "2c", 0, 0, 0.5]], "relaxed_in": "r²SCAN", "starting_structure": "a calculated one from the Alexandria database"}, "values": {"plasma_frequency_eV": 3.32, "rms_fermi_velocity_1e5_m_per_s": 2.5, "resistivity_times_mean_free_path_1e-16_ohm_m2": 11.9, "lowest_plasma_frequency_eV": 2.98, "highest_plasma_frequency_eV": 3.57, "resistivity_times_mean_free_path_along_best_axis_1e-16_ohm_m2": 10.7, "resistivity_times_mean_free_path_along_worst_axis_1e-16_ohm_m2": 14.3}, "ground_state": {"method": "r²SCAN", "program": "dft", "energy_above_hull_meV_per_atom": 20, "magnetic_order": "antiferromagnetic"}, "notes_on_the_results": {"notes": ["The plasma frequency is 3.57 eV at 6° from c, 3.39 along b and 2.98 at 6° from the normal to the bc plane, with a root mean square of 3.32. On their own k-mesh, these sums have 1.10 states per eV and atom at the Fermi level.", "The resistivity times λ is 10.7 × 10⁻¹⁶ Ω m² at 8° from c, 11.4 along b and 14.3 at 8° from the normal to the bc plane, with a harmonic mean of 11.9.", "The remaining notes are on the crystal's structure and ground state.", "DFT often gives a metal weak moments that the real one lacks, so this one's may not be real."]}, "run_times": {"this_property": ["r²SCAN single point with band energies, 6 runs (12 atoms, 486 k-points, spin-polarised): from 42 s (bands at 110 k-points) to 1.9 min (bands at 320 k-points) on 16 vCPUs (AMD EPYC), summing to 6.7 min.", "BoltzTraP2, band interpolation and Boltzmann transport, 3 runs (12 atoms): from 6 s (24 bands, 110 irreducible k-points) to 9 s (24 bands, 782 irreducible k-points) on 4 vCPUs (AMD EPYC), summing to 21 s.", "Together these used 1.8 vCPU-hours."]}}